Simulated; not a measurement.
{"formula": "C14H4Cl2N2O6", "space_group": "P2_1/c", "property": "band gap", "method": {"name": "HSE06, without phonons or spin–orbit coupling, but for the values that name the coupling", "program": "dft", "known_error": ""}, "notes": ["Coordinates of k are in the reciprocal axes of the conventional cell."], "values": {"band_gap_eV": 3.16, "gap_type": "indirect, but nearly direct", "valence_top_at": "zone-boundary point k = (0.5, 0, 0)", "conduction_bottom_at": "Γ", "least_direct_gap_eV": 3.19, "least_direct_gap_at": "zone-boundary point k = (0.5, 0, 0)", "band_gap_with_spin_orbit_eV": 3.16}, "structure": {"cell": {"a": 5.858, "b": 11.328, "c": 9.735, "beta": 95.28}, "sites": [["C", "4e", 0.0118, 0.1303, 0.4933], ["C", "4e", 0.0237, 0.2464, 0.9804], ["C", "4e", 0.1357, 0.5709, 0.9126], ["C", "4e", 0.1511, 0.0601, 0.4156], ["C", "4e", 0.1764, 0.1939, 0.8973], ["C", "4e", 0.3019, 0.1158, 0.3347], ["C", "4e", 0.3189, 0.2373, 0.3249], ["H", "4e", 0.1829, 0.0988, 0.8902], ["H", "4e", 0.4407, 0.2225, 0.7615], ["O", "4e", 0.2376, 0.6249, 0.8286], ["O", "4e", 0.3636, 0.5123, 0.184], ["O", "4e", 0.4114, 0.043, 0.1302], ["N", "4e", 0.4585, 0.0487, 0.2542], ["Cl", "4e", 0.1523, 0.6515, 0.4413]], "relaxed_in": "r²SCAN+rVV10", "starting_structure": "a measured one from the Crystallography Open Database"}, "ground_state": {"method": "r²SCAN+rVV10", "program": "dft", "energy_above_hull_meV_per_atom": 497, "band_gap_eV": 2.25, "magnetic_order": "none"}, "notes_on_the_results": {"notes": ["Spin–orbit coupling doesn't change the gap in r²SCAN on this structure, and so is taken not to change HSE06's.", "The remaining notes are on the crystal's structure and ground state.", "The crystal's relaxation began in space group P2_1 with 56 atoms in the primitive cell, and ended within 0.03 Å of the higher symmetry of space group P2_1/c."]}, "run_times": {"this_property": ["HSE06 single point with band energies (56 atoms, 20 k-points, bands at 9 k-points): 2.8 min on 32 vCPUs (Intel Xeon).", "r²SCAN single point, 2 runs (56 atoms): 19 s (20 k-points) and 39 s (60 k-points) on 16 vCPUs (Intel Xeon).", "r²SCAN single point with band energies, 3 runs (56 atoms, 20 k-points): from 25 s (bands at 17 k-points) to 63 s (bands at 55 k-points) on 16 vCPUs (Intel Xeon), summing to 2.2 min.", "r²SCAN+SOC single point with band energies (56 atoms, 20 k-points, with a search for the band edges over many further k-points): 1.9 min on 16 vCPUs (Intel Xeon).", "Together these used 2.9 vCPU-hours.", "Of these, the runs added for a study of the band edges with spin–orbit coupling (methods run: r²SCAN, r²SCAN+SOC) used 82 vCPU-minutes.", "A calculation may also rest on runs that weren't added for it."]}}